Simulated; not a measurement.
{"formula": "Cu2ZnGeS1.5Se2.5", "space_group": "I-42m", "property": "random alloy", "of": {"alloy": "Cu2ZnGe(S1-xSex)4", "x": 0.625}, "method": {"name": "r²SCAN on a special quasirandom cell of 96 atoms, at 0 K and without the entropy of mixing; the gap is HSE06's without spin–orbit coupling, self-consistent on one k-point, plus what a dense mesh adds in the end members, and with degenerate band edges averaged", "program": "The DFT code, and icet 4.0 for the arrangement", "known_error": "In our tests on 80 compounds of Cu or Ag, HSE06 missed the measured gap by 0.35 eV on average, and was usually too narrow; in 15 alloys, mostly of tetrahedral semiconductors, its bowing was 0.2 eV off on average."}, "notes": ["The distances are means over each shared site's 4 nearest atoms.", "Coordinates of k are in the reciprocal axes of the conventional cell."], "values": {"band_gap_eV": 1.09, "band_gap_with_spin_orbit_eV": null, "gap_type": "direct", "valence_top_at": "Γ", "conduction_bottom_at": "Γ", "gaps_to_the_conduction_edge_at_other_points_eV": {"zone-boundary point k = (0.5, 0.5, 0)": 1.33}, "bowing_at_this_x_eV": 0.15, "end_members_gaps_in_this_structure_eV": {"Cu2ZnGeS4": 1.64, "Cu2ZnGeSe4": 0.81}, "mixing_energy_meV_per_atom": 7.0, "interaction_parameter_eV_per_shared_site": 0.06, "formation_energy_eV_per_atom": -0.475, "density_g_per_cm3": 5.17, "volume_Å3_per_atom": 20.49, "volume_above_vegards_law_percent": -0.1, "mean_nearest_neighbour_distances_Å": {"Cu–S": 2.27, "Cu–Se": 2.4, "Zn–S": 2.37, "Zn–Se": 2.46, "Ge–S": 2.29, "Ge–Se": 2.4}}, "structure": {"cell": {"a": 5.464, "c": 10.983}, "sites": [["Cu", "4d", 0, 0.5, 0.25], ["Zn", "2a", 0, 0, 0], ["Ge", "2b", 0, 0, 0.5], [{"S": 0.375, "Se": 0.625}, "8i", 0.2439, 0.2439, 0.3717]], "relaxed_in": "r²SCAN", "starting_structure": "one between the relaxed Cu2ZnGeS4 and Cu2ZnGeSe4, both begun in the structure of Cu2ZnGeS4, which is a calculated one from the Materials Project"}, "ground_state": {"method": "r²SCAN", "program": "dft", "energy_above_hull_meV_per_atom": 15}, "notes_on_the_results": {"notes": ["The gap with spin–orbit coupling has no value, since an end member's gap in r²SCAN is too narrow for the coupling's change to be told. Taken as it stands, the coupling's change of −0.03 eV would give 1.06 eV.", "Among measured and predicted phases the hull is of Cu5Ge2Se7 (C2), ZnS (F-43m), Cu5Ge2S7 (C2), GeSe2 (P2_1/c) and Ge, and lies 8 meV per atom below the end members in this structure, from which the mixing energy is taken.", "The structure is the supercell's average, in Cu2ZnGeS4's symmetry, and the atoms lie up to 0.20 Å from its sites. A learned potential took the relaxation's first steps, and DFT finished it.", "The formation energy is relative to fcc Cu, hcp Zn, diamond Ge, orthorhombic S₈ and trigonal Se."]}, "run_times": {"this_property": ["r²SCAN single point, 3 runs (8 atoms): from 7 s (245 k-points) to 20 s (75 k-points, spin-polarised) on 4 vCPUs (Intel Xeon), summing to 35 s.", "r²SCAN relaxation (8 atoms, 147 k-points, 4 steps): 9 s on 4 vCPUs (Intel Xeon 6975P-C).", "r²SCAN single point with band energies, 2 runs (8 atoms, 147 k-points): 4 s (bands at 3 k-points) and 18 s (bands at 90 k-points) on 4 vCPUs (Intel Xeon 6975P-C).", "The learned potential PET-MAD, first guess at the structure, which DFT may not use (8 atoms): 15 s on 4 vCPUs (AMD EPYC).", "r²SCAN single point, 7 runs (8 atoms): from 9 s (200 k-points, light settings) to 26 s (600 k-points) on 4 vCPUs (AMD EPYC), summing to 95 s.", "r²SCAN relaxation (8 atoms, 245 k-points, 4 steps): 24 s on 4 vCPUs (AMD EPYC).", "r²SCAN relaxation (96 atoms, 2×2×2 k-mesh, 4 steps): 2.4 min on 16 vCPUs (AMD EPYC).", "r²SCAN single point with band energies, 5 runs (8 atoms): from 5 s (12 k-points, bands at 2 k-points) to 26 s (245 k-points, bands at 114 k-points) on 4 vCPUs (AMD EPYC), summing to 64 s.", "r²SCAN single point with band energies (96 atoms, 1 k-point, bands at 3 k-points): 45 s on 16 vCPUs (AMD EPYC).", "The learned potential PET-MAD, relaxations of the shaken end members, with the choice of their supercell (96 atoms): 69 s on 4 vCPUs (AMD EPYC).", "HSE06 single point with band energies (8 atoms, 5×5×5 k-mesh, bands at 2 k-points): 31 s on 16 vCPUs (AMD EPYC).", "HSE06 single point with band energies, 3 runs (8 atoms, bands at 2 k-points): from 12 s (12 k-points) to 31 s (5×5×5 k-mesh) on 16 vCPUs (AMD EPYC), summing to 61 s.", "icet and the learned potential PET-MAD, search for a special quasirandom structure, and its relaxation to start DFT from (96 atoms): 37 s on 4 vCPUs (AMD EPYC).", "r²SCAN+SOC single point with band energies, 2 runs (8 atoms, 12 k-points, bands at 2 k-points): 13 to 19 s each on 4 vCPUs (AMD EPYC).", "HSE06 single point with unfolded bands (96 atoms, 1 k-point, bands at 2 k-points): 22 min on 32 vCPUs (AMD EPYC).", "Together these used 14 vCPU-hours.", "Its runs, timed or not, include those on its pure end members."]}}